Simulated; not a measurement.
{"formula": "Np2Co2In", "space_group": "P4/mbm", "property": "orbital make-up of the electronic states", "method": {"name": "r²SCAN, with Löwdin's projections of the states", "program": "our DFT code", "known_error": "In our tests on 61 crystals, our DFT code and VASP agreed within 0.05 eV on a centre and 1 point on a share nine times in ten, but another choice of orbitals often changes a share by 10 to 60% of itself, and typically moves a centre by 0.1 eV, or by 0.3 for an early metal's d and 0.7 for a metal's p."}, "notes": ["Our DFT code projects the states on free atoms' orbitals, made orthogonal by Löwdin's method, and our own script averages over energy, so counts and shares are approximate.", "A shell's centre is the mean energy of the middle 80% of its filled states, over all its element's atoms, and its marks are the means around their 10% and 90% points. Its count includes its share of the bonds, so a formally empty shell has one too.", "Energies are from the Fermi level, and states are counted down to −12 eV, or −17 for Np 6d, In 5s and In 5p. A shell may have gaps between its marks, so its centre is a mean and needn't be a level. Weight in a distant band can pull a mark far out, and the centre too.", "In reality the 5f states of Np are much changed by spin–orbit coupling and by correlation, which are left out, so their figures are only a rough guide.", "Densities of states are of both spins, and are converged to about 5%, except beside narrow peaks and in dips. Those at the Fermi level are averaged over about 0.1 eV, so beside a steep edge they take in its tail.", "The rest of the states lies in shells that aren't named, such as most elements' outer s, or in no orbital, as between the atoms. Most metals' empty p shells aren't projected on, so their neighbours' counts and shares take in part of that weight.", "The d shell of Np is wide enough to take in part of the neighbours' states, so its weight in the filled states and at the Fermi level can be too high.", "These states are calculated without spin–orbit coupling, which would split In 5p.", "The remaining notes are on the crystal's structure and ground state.", "r²SCAN puts the magnetic metals Cr, Fe and Co too low in energy beside many of their compounds, so one that has been made can seem unstable, most of all where that element is among its competing phases.", "A partly filled 5f shell has several states in r²SCAN, and a calculation can end in one that is up to 0.1 eV per atom above the lowest, with another gap and another ranking of the magnetic orders. In our tests, r²SCAN's volumes for metals with moments on uranium, plutonium or americium ran from 6% too small to 15% too large.", "The ground state's moments on neptunium are the spins alone, without the orbital moments that spin–orbit coupling brings. The real moments on neptunium, and their order, may be quite different, and in many such metals they vanish.", "DFT can miss strong correlation in the 5f bands of neptunium, so the real states at the Fermi level may be quite different.", "r²SCAN can give a metal moments that are too large, or that the real one lacks, and can choose the wrong order."], "values": {"filled_shells": {"Np 6d": {"electrons_per_atom": 2.8, "centre_eV": -2.42, "lower_mark_eV": -4.9, "upper_mark_eV": -0.5}, "Np 5f": {"electrons_per_atom": 4.0, "centre_eV": -0.99, "lower_mark_eV": -2.1, "upper_mark_eV": -0.3}, "Co 3d": {"electrons_per_atom": 7.7, "centre_eV": -2.14, "lower_mark_eV": -3.2, "upper_mark_eV": -0.7}, "In 5s": {"electrons_per_atom": 1.0, "centre_eV": -5.77, "lower_mark_eV": -7.2, "upper_mark_eV": -2.2}, "In 5p": {"electrons_per_atom": 1.9, "centre_eV": -2.34, "lower_mark_eV": -4.8, "upper_mark_eV": -0.5}}, "states_at_the_fermi_level_per_eV_per_atom": 1.0, "mean_states_per_eV_per_atom_in_ranges_from_the_fermi_level": {"−1.5 to 0 eV": 1.71, "−0.3 to 0 eV": 1.36, "0 to 0.3 eV": 0.77, "0 to 1.5 eV": 1.44}, "shares_at_the_fermi_level_percent": {"Np 5f": 45, "Co 3d": 28, "Np 6d": 14, "In 5p": 7, "the rest": 6}, "states_at_the_fermi_level_per_eV_per_atom_of_its_element": {"Np 6d": 0.36, "Np 5f": 1.13, "Co 3d": 0.69, "In 5s": 0.02, "In 5p": 0.33}}, "structure": {"cell": {"a": 7.557, "c": 3.391}, "sites": [["Np", "4g", 0.1678, 0.6678, 0], ["Co", "4h", 0.3694, 0.8694, 0.5], ["In", "2b", 0, 0, 0.5]], "relaxed_in": "r²SCAN", "starting_structure": "a calculated one from the Open Quantum Materials Database"}, "ground_state": {"method": "r²SCAN", "program": "our DFT code", "energy_above_hull_meV_per_atom": 50, "magnetic_order": "ferrimagnetic"}, "notes_on_the_results": {"notes": ["Within 1.5 eV of the Fermi level the density of states, per eV and atom and averaged over about 0.1 eV, is highest (2.34) at +0.90 eV. It stays above half of that from +0.73 to +1.48 eV. Within 1.5 eV of the Fermi level it is lowest (0.68) at +0.15 eV."]}, "run_times": {"this_property": ["Our DFT code, r²SCAN single point with density of states (10 atoms, 275 k-points, 1,539-point k-mesh for the density of states, spin-polarised): 77 s on 16 vCPUs (AMD EPYC)."]}}